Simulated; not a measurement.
{"formula": "Pd2AuGa", "space_group": "P4/mmm", "property": "Bader charges", "method": {"name": "r²SCAN, with Bader's analysis of the density", "program": "our DFT code", "known_error": "In our tests on over 100 crystals, our DFT code's and VASP's mean charges of an element differed by 0.01 e in the median, and by about 0.3 e at most, in perchlorates, where our DFT code's match a calculation with all the electrons."}, "notes": ["A Bader charge is not an oxidation state: in a salt it's usually smaller, and in an alloy it also counts how the atoms share the space.", "Our own script averages the atoms' charges, and gives any maximum of the density on a bond between two like atoms of a non-metal or metalloid to those atoms.", "Electrons between the atoms, as in an electride, count as an atom's unless the density has a maximum there.", "The values leave out spin–orbit coupling."], "structure": {"cell": {"a": 2.943, "c": 7.044}, "sites": [["Pd", "2g", 0, 0, 0.2823], ["Au", "1c", 0.5, 0.5, 0], ["Ga", "1d", 0.5, 0.5, 0.5]], "relaxed_in": "r²SCAN", "starting_structure": "a calculated one, made by putting other elements into a structure from the Materials Project or the Crystallography Open Database and relaxing it with the learned potential PET-OMat"}, "values": {"mean_charges_e": {"Pd": -0.27, "Au": -0.16, "Ga": 0.69}, "mean_basin_volumes_Å3": {"Pd": 15.8, "Au": 18.3, "Ga": 11.1}}, "ground_state": {"method": "r²SCAN", "program": "our DFT code", "energy_above_hull_meV_per_atom": 19, "magnetic_order": "none"}, "run_times": {"this_property": ["Our DFT code, r²SCAN single point with Bader charges (4 atoms, 3,468 k-points): 20 s on 4 vCPUs (AMD EPYC)."]}}